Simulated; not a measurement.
{"formula": "K2ScPaTe4", "space_group": "P2/m", "property": "relaxed structure and formation energy", "method": {"name": "r²SCAN+rVV10", "program": "dft", "known_error": "On compounds of Pa to Cm in our tests, with or without rVV10, it missed over 50 measured formation enthalpies by 0.07 to 0.08 eV per atom and 147 volumes by 2.2% on average. Its competing phases and elements may have used any of our builds. Put on one zero, their energies agreed within 0.13 meV per atom in nine of ten, but about one magnetic run in fifty ended in another state."}, "notes": ["A learned potential took the relaxation's first steps, and DFT finished it. No distortion of lower symmetry was looked for, except any that an order of spins or orbitals brings, so the crystal may be unstable against one.", "The values with spin–orbit coupling rest on a further run, with no atom moved and the spins started along c. All the others leave it out. With Pa to Cm we haven't tested the coupling's effect on the formation energy against measurement, and it can differ much between functionals and between programs.", "The hull is built from a list of measured and predicted phases of these elements, in the same method. Most of those were relaxed by a learned potential and then loosely by DFT, which in a few left the potential's cell as it was.", "In our tests the cohesive energies of 22 transition metals missed by 0.4 eV per atom on average, and a compound carries its elements' errors in proportion.", "In our tests the cohesive energies of Th to Cm missed by up to 1 eV per atom.", "The states at the Fermi level are averaged over about 0.1 eV.", "A label such as K1 counts that element's sites, in the structure's order.", "The formation energy is relative to bcc K, hcp Sc (ferromagnetic in r²SCAN+rVV10, unlike the real metal; the moments lower that metal by about 40 meV per Sc atom), tetragonal Pa and trigonal Te.", "Our list of phases has no other structure of this formula, so none was compared.", "Few compounds of Pa have been made, so a missing competing phase is likelier than usual.", "A partly filled 5f shell has several states in r²SCAN, and a calculation can end in one that is up to 0.1 eV per atom above the lowest, with another gap and another ranking of the magnetic orders. In our tests, r²SCAN's volumes for metals with moments on uranium, plutonium or americium ran from 6% too small to 15% too large.", "Protactinium has no stable isotope, so this crystal is radioactive.", "DFT can miss strong correlation in the 5f bands of protactinium, so the real states at the Fermi level may be quite different.", "r²SCAN+rVV10 can give a metal moments that are too large, or that the real one lacks, and can choose the wrong order."], "caution": "Some of these results are doubtful; see the notes after them.", "values": {"formation_energy_eV_per_atom": -1.302, "energy_above_hull_meV_per_atom": 23, "cohesive_energy_eV_per_atom": 4.17, "band_gap_eV": 0.0, "states_at_fermi_level_per_eV_per_atom": 0.32, "unenhanced_sommerfeld_coefficient_mJ_per_K2_per_mol_of_atoms": 0.75, "density_g_per_cm3": 5.31, "volume_Å3_per_atom": 33.77, "magnetic_order": "antiferromagnetic", "kind_of_order_is_decided_in_this_method": false, "net_moment_μB_per_formula_unit": 0.0, "formation_energy_with_spin_orbit_eV_per_atom": -1.293, "band_gap_with_spin_orbit_eV": 0.0, "states_at_fermi_level_with_spin_orbit_per_eV_per_atom": 0.39, "dimensions_of_bonding": 3, "is_polar": false, "nearest_neighbours_Å": {"Sc–Te": 2.99, "Pa–Te": 3.11, "K–Te": 3.4}, "neighbours": {"K1": "6 Te (4 at 3.40 and 2 at 3.42 Å) [KTe₆ octahedron, angles 76 to 104°]", "K2": "6 Te (2 at 3.51 and 4 at 3.53 Å) [KTe₆ octahedron, angles 76 to 104°]", "Sc": "6 Te (4 at 2.99 and 2 at 3.00 Å) [ScTe₆ octahedron]", "Pa": "6 Te (2 at 3.11 and 4 at 3.12 Å) [PaTe₆ octahedron, angles 86 to 94°]", "Te1": "2 Sc at 2.99 Å, 1 Pa at 3.11 Å and 3 K (1 at 3.42 and 2 at 3.53 Å)", "Te2": "1 Sc at 3.00 Å, 2 Pa at 3.12 Å and 3 K (2 at 3.40 and 1 at 3.51 Å)"}, "lowest_mixture_of_other_formulas": [{"formula": "KScTe2", "space_group": "R-3m", "share_of_atoms": 0.5, "formation_energy_eV_per_atom": -1.485, "structure_is_by_analogy": true}, {"formula": "K2PaTe3", "space_group": "C2/m", "share_of_atoms": 0.375, "formation_energy_eV_per_atom": -1.274, "structure_is_by_analogy": true}, {"formula": "Pa7Te12", "space_group": "P-6", "share_of_atoms": 0.092, "formation_energy_eV_per_atom": -1.039, "structure_is_by_analogy": true}, {"formula": "Pa7Te", "space_group": "Fm-3m", "share_of_atoms": 0.033, "formation_energy_eV_per_atom": -0.245, "structure_is_from": "Alexandria"}], "energy_above_that_mixture_meV_per_atom": 23}, "structure": {"cell": {"a": 7.606, "b": 4.329, "c": 8.566, "beta": 106.7}, "sites": [["K", "1a", 0, 0, 0], ["K", "1e", 0.5, 0.5, 0], ["Sc", "1f", 0, 0.5, 0.5], ["Pa", "1g", 0.5, 0, 0.5], ["Te", "2m", 0.2231, 0, 0.7055], ["Te", "2n", 0.2484, 0.5, 0.2847]], "relaxed_in": "r²SCAN+rVV10", "before_relaxation": {"source": "a calculated one from the Alexandria database", "space_group": "P2/m", "cell": {"a": 7.581, "b": 4.359, "c": 8.711, "beta": 106.67}, "sites": [["K", "1a", 0, 0, 0], ["K", "1e", 0.5, 0.5, 0], ["Sc", "1f", 0, 0.5, 0.5], ["Pa", "1g", 0.5, 0, 0.5], ["Te", "2m", 0.2245, 0, 0.703], ["Te", "2n", 0.2514, 0.5, 0.2884]]}}, "notes_on_the_results": {"notes": ["Through its 6 Te, Sc shares edges with 2 Sc and 4 Pa. Through its 6 Te, Pa shares edges with 4 Sc and 2 Pa. That count leaves out K.", "The moments on protactinium are the spins alone, without the orbital moment, which opposes the spin and is usually as large or larger. The real moments on protactinium, and their order, may be quite different, and in many such metals they vanish.", "The magnetic order is undecided, since the lowest states are too close to rank with confidence."]}, "run_times": {"relaxation_and_ground_state": ["The learned potential PET-MAD, first guess at the structure, which DFT may not use (8 atoms): 11 s on 4 vCPUs (Intel Xeon).", "r²SCAN+rVV10 single point, 2 runs (8 atoms): 12 s (36 k-points, spin-polarised) and 17 s (120 k-points, light settings) on 4 vCPUs (AMD EPYC).", "r²SCAN+rVV10 single point, 15 runs (spin-polarised): from 5 s (8 atoms, 128 k-points, light settings) to 33 s (16 atoms, 4×4×4 k-mesh, light settings) on 16 vCPUs, summing to 4.5 min.", "r²SCAN+rVV10 relaxation (8 atoms, 144 k-points, spin-polarised, 5 steps): 33 s on 16 vCPUs (Intel Xeon).", "r²SCAN+rVV10 single point with band energies (16 atoms, 168 k-points, bands at 157 k-points, spin-polarised): 51 s on 16 vCPUs (AMD EPYC).", "r²SCAN+rVV10 single point with density of states (16 atoms, 40 k-points, 320-point k-mesh for the density of states, spin-polarised): 46 s on 16 vCPUs (Intel Xeon).", "r²SCAN+rVV10+SOC single point with density of states (16 atoms, 40 k-points, 320-point k-mesh for the density of states): 4.4 min on 16 vCPUs (AMD EPYC).", "Together these used 3.0 vCPU-hours."]}}